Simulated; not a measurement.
{"formula": "CdGa2S4", "space_group": "I-4", "property": "an insulator's gap by self-consistent GW, the same whatever the starting functional", "method": {"name": "QSGW, starting from the crystal as relaxed in r²SCAN", "program": "VASP 6.6.1; our DFT code", "as_run": ["QSGW, by VASP on top of our DFT code's G₀W₀, on the structure that r²SCAN relaxed in our DFT code, without spin–orbit coupling or phonons. Starting from HSE06, the levels and orbitals are iterated in both G and the screening."], "by_quantity": ["band gap, least direct gap: QSGW"], "in_general": "Quasiparticle self-consistent GW iterates the levels and orbitals until they reproduce themselves, so it doesn't depend on the starting functional. Its screening lacks the attraction between electrons and holes and is too weak, so its gaps were 0.55 eV wider than measured ones on average over 154 crystals (Großmann and colleagues, 2025). Spin–orbit coupling and phonons, which both narrow gaps, are left out. Our DFT code calculates the first step and VASP the further cycles. Our own scripts extrapolate the first step in plane waves and k-points, add the cycles' change, corrected for their coarse mesh, and interpolate onto denser bands."}, "notes": ["QSGW, by VASP on top of our DFT code's G₀W₀, on the structure that r²SCAN relaxed in our DFT code, without spin–orbit coupling or phonons. Starting from HSE06, the levels and orbitals are iterated in both G and the screening."], "values": {"band_gap_by_QSGW_in_eV": 4.23, "least_direct_gap_by_QSGW_in_eV": 4.23}, "structure": {"cell": {"a": 5.6, "c": 10.198}, "sites": [["Cd", "2a", 0, 0, 0], ["Ga", "2b", 0, 0, 0.5], ["Ga", "2c", 0, 0.5, 0.25], ["S", "8g", 0.2332, 0.2271, 0.6354]], "relaxed_in": "r²SCAN", "starting_structure": "a measured one from the Crystallography Open Database"}, "notes_on_the_results": {"notes": ["Band gap by QSGW: 4.23 eV, direct, at Γ. Other k-points, in another valley or along a flat band, lie so near an edge in energy that whether the gap is direct is too close to tell. Taken at face value, the valence band is 0.03 eV lower at a point near k = (0.17, 0, 0.33) than at Γ. Here k is in the reciprocal axes of the conventional cell.", "Between the two edge states HSE06 gives a gap of 3.31 eV, one step of GW from it gives 3.93 and QSGW gives 4.23."], "on_the_method": {"caveats": ["The numerical error is about ±0.08 eV, its largest part from the first step's extrapolations."], "uncertainty_of_the_calculation": {"band gap": "0.08 eV"}}}, "run_times": {"this_calculation": ["Our DFT code, G₀W₀@HSE06 quasiparticle energies with their ground state, 2 runs (7 atoms, 398 bands, 100 eV screening cutoff): 38 s (16 k-points) and 74 s (32 k-points) on 4 vCPUs (AMD EPYC).", "Our DFT code, G₀W₀@r²SCAN quasiparticle energies with their ground state, 4 runs (7 atoms, 4 k-points): from 9 s (398 bands, 100 eV screening cutoff) to 49 s (1,565 bands, 260 eV screening cutoff) on 4 vCPUs (AMD EPYC), summing to 96 s.", "Our DFT code, r²SCAN single point with band energies (7 atoms, 4×4×4 k-mesh, bands at 4 k-points): 10 s on 4 vCPUs (AMD EPYC)."]}}